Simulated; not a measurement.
{"material": "amorphous Si₇₅Y₂₅ oxide", "nominal_atomic_percent": {"O": 65.22, "Si": 26.09, "Y": 8.7}, "how_its_cells_were_made": "The learned potential PET-MAD-S 1.6 cooled 6 melts of about 100 atoms (starting temperature 3800 to 4400 K) at 83 to 96 K/ps, with its pressure corrected to DFT's, to 45% of their starting temperature, and then to 300 K in a few ps. VASP, in r²SCAN+rVV10 without spin, then relaxed each glass's atoms and volume at 0 K. Springs kept the hot anions from pairing. So fast a quench leaves more disorder than a real glass has, and the composition may really crystallise or unmix.", "cells": 6, "density": {"method": "The volume that VASP's r²SCAN+rVV10 gave after the learned potential's quench.", "known_error": "It was 4% from the measured density (root mean square) in 45 oxide glasses and dense films.", "g_per_cm3": 3.03}, "thermal_conductivity": {"method": "Calculated by the harmonic theory of Allen and Feldman, in r²SCAN+rVV10 without spin, by our plane-wave PAW DFT code. That relaxed each cell's atoms again at its volume, to 0.003 eV/Å, and found its force constants by perturbation theory, at 500 eV and Γ. They were interpolated to 4×4×4 wavevectors, with the long-ranged forces of the Born charges. A mode's diffusivity sums its couplings to the others by the heat flux, and we gave that sum's delta function a Gaussian's standard deviation of 1.3 to 1.4 meV, which is four spacings of the lower half of the modes. The modes have Bose–Einstein statistics, and the structure is frozen at every temperature. Anharmonicity, the long free paths of sound waves, any electrons' heat and a film's interfaces are left out.", "known_error": "It usually reads low, and it failed its check on films. For about 55 bulk oxide glasses at room temperature, it gave a median 0.8 of the measured value, and 0.65 to 1.1 for eight in ten. About a quarter of those were measured as diffusivities, which we multiplied by our own heat capacities. For 19 oxide and nitride films the median was 0.8 too, but that range was 0.5 to 1.6, and it predicted the changes between one laboratory's films no better than assuming none. In–Zn and In–Ga–Zn oxides read 0.45 to 0.75, and no oxide of Hf or Zr could be checked. Other temperatures are nearly unchecked, and the cold values can be much lower still, as Si₃N₄'s was at 100 K.", "numerical_tests": "In tests on three to fourteen oxide cells each, other k-points, a higher cutoff or HSE06 moved the value at 300 K by under 2%. Twice the atoms moved Al₂O₃'s by 2%, and SiO₂'s by −1 ± 8%. VASP's force constants, with our own sum, agreed within 3% in two cells.", "cautions": ["Some of these results are doubtful; see the notes after them."], "at_300_k_w_per_m_k": 0.777, "its_standard_error_over_the_cells": 0.02, "by_cell_at_300_k_w_per_m_k": {"1": 0.803, "2": 0.769, "3": 0.769, "4": 0.788, "5": 0.829, "6": 0.705}, "thermal_diffusivity_at_300_k_mm2_per_s": 0.412, "by_temperature_w_per_m_k": {"100 K": 0.413, "150 K": 0.556, "200 K": 0.654, "250 K": 0.724, "300 K": 0.777, "400 K": 0.851, "500 K": 0.897, "600 K": 0.928}, "notes_on_the_results": {"cautions": ["In cells 1, 2 and 3, some interpolated modes away from Γ are imaginary, and are left out."]}}, "minimum_thermal_conductivity": {"method": "Cahill and Pohl's formula, for comparison, with the speeds of sound from Voigt's averages of VASP's r²SCAN+rVV10 elastic constants. For those a learned potential proposed how the ions follow a strain.", "known_error": "For about 75 oxides and nitrides, the value at 300 K was a median 1.0 times the measured one, and 0.7 to 1.6 for eight in ten. Such cells' Young's moduli average about a fifth under the measured ones, so the speeds are probably a tenth low.", "longitudinal_and_transverse_speeds_km_per_s": [5.43, 3.09], "at_300_k_w_per_m_k": 0.98, "at_high_temperature_w_per_m_k": 1.1}, "thermodynamics": {"method": "Our harmonic sums over the same r²SCAN+rVV10 modes of our DFT code, at constant volume.", "known_error": "They weren't checked against measurements. They leave out anharmonicity, expansion, the glass transition and the configurational entropy.", "heat_capacity_j_per_g_k": {"100 K": 0.239, "150 K": 0.366, "200 K": 0.469, "250 K": 0.553, "300 K": 0.621, "400 K": 0.724, "500 K": 0.792, "600 K": 0.838}, "vibrational_entropy_at_300_k_j_per_k_and_mole_of_atoms": 15.9, "zero_point_energy_mev_per_atom": 94.6}, "vibrations": {"method": "Our sums over the same harmonic r²SCAN+rVV10 modes and Allen–Feldman diffusivities of our DFT code, with the cells pooled. A participation ratio is 1 where all atoms share a mode's energy equally.", "known_error": "They weren't checked against measurements. In four cells of various glasses, VASP's wavenumbers agreed within about 5 cm⁻¹ (root mean square). So small a cell describes the lowest band poorly, and overstates a localised mode's participation ratio.", "columns": ["per cent of the modes", "their mean diffusivity in mm²/s", "per cent of the conductivity at 300 K", "their mean participation ratio at Γ", "per cent of the infrared intensity at Γ, by the Born charges of every cell"], "by_wavenumber_per_cm": {"0 to 100": [6.9, 0.82, 21.4, 0.34, 0.4], "100 to 200": [14.4, 0.563, 29.7, 0.39, 2.1], "200 to 300": [13.1, 0.399, 17.8, 0.43, 4.1], "300 to 400": [12.7, 0.323, 12.4, 0.44, 5.7], "400 to 500": [12.3, 0.295, 9.6, 0.44, 11.5], "500 to 600": [6.9, 0.216, 3.3, 0.32, 4.6], "600 to 700": [4.4, 0.177, 1.4, 0.3, 2.6], "700 to 800": [5.4, 0.199, 1.5, 0.25, 4.7], "800 to 900": [4.1, 0.092, 0.4, 0.13, 7.3], "900 to 1000": [6.0, 0.133, 0.7, 0.13, 19.8], "1000 to 1100": [7.9, 0.211, 1.1, 0.19, 24.4], "1100 to 1200": [4.9, 0.252, 0.6, 0.15, 10.5], "1200 to 1300": [1.0, 0.209, 0.1, 0.06, 1.8], "1300 to 1400": [0.1, 0.033, 0.0, 0.02, 0.2]}}, "dielectric_response": {"method": "Perturbation theory in r²SCAN+rVV10 by our DFT code, on a shifted 2×2×2 mesh, with the ions' part from the harmonic modes at Γ. One soft mode can dominate that part in a cell, so these are medians over every cell.", "known_error": "These weren't themselves checked against measurements. In 356 oxide cells both constants were a median 2% above those of a method in VASP, whose static constant erred by about 25% against measured oxides. That one was 1.6 to 1.8 times too high for five of nine films with much La or Zr, and only 0.4 to 0.6 of the four highest measured constants, those of Nb₂O₅, SrTa₂O₆, LaLuO₃ and a bismuth borate.", "electronic_dielectric_constant": 2.58, "static_dielectric_constant": 7.21, "mean_born_charges_e": {"O": -1.77, "Si": 3.26, "Y": 3.56}}, "run_times": ["r²SCAN+rVV10 relaxation, perturbation theory with a field and Allen–Feldman sums in our DFT code, 6 runs (98 to 103 atoms): 419 to 590 s each on 16 vCPUs (AMD EPYC)."]}